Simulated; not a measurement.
{"fragment": "cyclo[CCH(O)CHCHCHCH2]", "formula": "C6H6O", "face": "Rh(211)", "about": "Part of a network of reactions for the thermal atomic layer deposition of Rh on itself. The slab was cut from the crystal at rev-vdW-DF2's lattice (a = 3.811 Å), and is 8.4 Å thick, with its lowest 50% of atoms held. It has (111) terraces three atoms wide, between (100) steps. In rev-vdW-DF2's tests of this slab with Cl, CO and an adatom, a finer k-mesh than the energies' moved an energy of adsorption by up to 0.02 eV (1.3%), a wider cell (where the site was the same) by 0.006 eV (0.4%), and more held layers by 0.03 eV (1.7%), where the percentages are of those energies' mean size. The clean slab has no moment in rev-vdW-DF2, but r²SCAN+rVV10 has a magnetic state that is 2 meV an atom lower, which isn't used.", "method": "Plane-wave PAW DFT. rev-vdW-DF2 made the structures and vibrations, from starts that learned potentials proposed, and r²SCAN+rVV10, optB88-vdW and RPBE are single points on those structures. optB88-vdW is close kin to rev-vdW-DF2, so their agreement shows little, and RPBE has no dispersion, so it binds large fragments too weakly. A star marks what is adsorbed. Each fragment is alone in its cell on a clean face, where a film that grows is crowded and rough. Energies are electronic, with no zero-point energy unless they say so. The slab is Rh72, with its lowest 36 atoms held, in a cell of 1.07 nm² by 25 Å, with a dipole correction. Its k-mesh is 2×2 shifted for structures and 3×3 for energies, which are extrapolated from a Gaussian smearing of 0.2 eV. Each energy had a search for lower electronic states. rev-vdW-DF2's also tested for a magnet, and the other methods have spin only where it found one. Free molecules and solids were relaxed in rev-vdW-DF2 too, in cells and meshes of their own, and each method has one cutoff for them and the slab. Atoms count as bonded within 1.22 times the sum of their covalent radii plus 0.1 Å, and hollows of different stacking aren't told apart. Wavenumbers are with the slab held still, so by the reduced mass the stretch of a bond to one of its atoms is too low, by up to about half where that atom is much the lighter.", "search": "The learned potential PET-MAD relaxed 112 starts, which were made by docking it at random sites. It then tried 96 changes to the lowest. Another learned potential relaxed 144 more starts. DFT relaxed 2 of the proposed structures.", "known_errors": ["Against 9 binding energies of H, O and small molecules on Ru, Rh and Ir, derived from measurements, the mean absolute error was 0.33 eV (29% of the mean size) in rev-vdW-DF2, 0.49 (43%) in r²SCAN+rVV10, 0.33 (29%) in optB88-vdW and 0.29 (25%) in RPBE. In rev-vdW-DF2, all of them were too strong. RPBE's error is mostly that of NH₃ and two alkanes, which it binds too weakly or not at all. In rev-vdW-DF2, 7 differences between them of over 0.2 eV (0.61 on average) were 25% off, and 100% had the right sign. So rev-vdW-DF2 missed our pass mark (0.2 eV and 25%, with differences under 50% off and 85% right in sign). Trends between faces are barely tested. No measured case had a halogen, a precursor or a large ligand, or was on Mo or a compound.", "A random 75 early fragments were searched again, about three times as hard and from another seed. In rev-vdW-DF2 that found a state over 0.1 eV lower (3% of a mean formation energy) in 6 of them, by at most 0.8 eV. The larger ones among them had had about 50 to 65 starts on PET-MAD, where later ones have 112."], "first_starts_that_became_something_else_on_PET-MAD": {"cyclo[C(O)CCH2CHCHCH]* + H*": 19, "cyclo[C(O)CH2CHCHCHCH]*": 9, "cyclo[CCH(O)CHCCHCH2]* + H*": 2, "cyclo[CCH(O)CHCHCCH2]* + H*": 2, "others": 16}, "formation_energy_eV": {"reaction": "H2O(g) + 6 CH4(g) → cyclo[CCH(O)CHCHCHCH2]* + 10 H2(g)", "rev-vdW-DF2": 5.35, "r²SCAN+rVV10": 5.79, "optB88-vdW": 5.44, "RPBE": 8.45, "range": "3.10 eV, 50% of their mean size (0.44 eV without RPBE)", "signs": "agree"}, "in_rev-vdW-DF2": {"bonded": "O to 2 Rh; C to 2 Rh; C to 1 Rh (×3)", "bonds_to_the_slab_Å": {"O1–Rh(s)": [2.06, 2.11], "C4–Rh(s)": [2.02, 2.07], "C8–Rh(s)": [2.13], "C10–Rh(s)": [2.43], "C12–Rh(s)": [2.13]}, "own_bonds_Å": {"O1–C2": 1.43, "C2–C4": 1.52, "C4–C5": 1.51, "C5–C8": 1.52, "C8–C10": 1.45, "C2–C12": 1.53, "C10–C12": 1.43}, "bader_charge_e": -0.71, "bader_charges_e": {"O1": -0.93, "C2": 0.5, "C4": -0.2, "C5": 0.03, "C8": -0.07, "C10": -0.1, "C12": -0.08}, "work_function_eV": {"clean": 5.15, "with_it": 4.47}, "d_band_centre_of_the_bonded_atoms_when_clean_eV": -1.78, "largest_move_of_a_slab_atom_Å": 0.14, "wavenumbers_cm-1": "106 188 236 283 298 318 391 432 459 492 520 561 652 750 792 806 845 883 920 933 968 999 1032 1054 1097 1154 1185 1205 1250 1276 1331 1369 1378 2747 2809 2846 2892 2992 3013", "poses_and_their_eV_above_it_on_the_structures_mesh": [["O to 2 Rh; C to 2 Rh; C to 1 Rh (×3)", 0.0], ["O to 2 Rh; C to 2 Rh; H to 1 Rh; C to 1 Rh (×3)", 0.53]], "structure_Å": "O1 0.00 0.00 0.74; C2 -0.64 1.10 1.39; H3 -0.84 0.76 2.43; C4 -1.94 1.56 0.76; C5 -2.50 2.71 1.58; H6 -2.57 2.42 2.65; H7 -3.53 2.98 1.25; C8 -1.58 3.91 1.43; H9 -1.90 4.81 1.97; C10 -0.17 3.59 1.53; H11 0.50 4.36 1.98; C12 0.35 2.26 1.42; H13 1.30 2.04 1.92; Rh(s) 0.38 0.28 -1.32; Rh(s) -1.14 -1.56 0.02; Rh(s) -1.76 1.95 -1.26; Rh(s) -3.20 0.18 -0.01; Rh(s) -1.43 4.52 -0.60; Rh(s) 0.73 2.83 -0.59"}, "run_times": ["a search for a fragment's poses with the learned potential PET-MAD (85 atoms): 671 s on 16 vCPUs (AMD EPYC).", "relaxations with a learned potential, and not DFT (85 atoms): 17 s on one shared H100.", "rev-vdW-DF2 relaxation of a slab, 3 runs (72 to 85 atoms): 34 to 195 s each on 16 vCPUs (AMD EPYC, Intel Xeon).", "rev-vdW-DF2 single point on a slab, with a search for lower electronic states, 3 runs (72 to 85 atoms): 25 to 520 s each on 16 vCPUs (AMD EPYC, Intel Xeon).", "r²SCAN+rVV10 single point on a slab, with a search for lower electronic states, 2 runs (72 to 85 atoms): 122 to 181 s each on 16 vCPUs (AMD EPYC).", "optB88-vdW single point on a slab, with a search for lower electronic states, 2 runs (72 to 85 atoms): 38 to 142 s each on 16 vCPUs (AMD EPYC, Intel Xeon).", "RPBE single point on a slab, with a search for lower electronic states, 2 runs (72 to 85 atoms): 29 to 43 s each on 16 vCPUs (AMD EPYC).", "rev-vdW-DF2 force constants of an adsorbate by finite differences in the DFT code, 3 runs (85 atoms): 604 to 1,759 s each on 16 vCPUs (AMD EPYC, Intel Xeon)."]}